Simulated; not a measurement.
{"formula": "Y4SnBi3", "space_group": "Pm-3m", "property": "optical response and colour of a metal", "method": {"name": "r²SCAN+rVV10", "program": "dft", "known_error": "In our tests on 21 metals, its reflectance near 633 nm missed the measured one by 4 percentage points in the median, but by 19 to 28 in copper, TiN and AuAl₂, and in an earlier test by 38 in VN."}, "notes": ["The spectrum is that of independent particles, without local fields or spin–orbit coupling. The free electrons' damping isn't calculated, but taken as 0.1 eV. The transitions between bands are smeared by 0.1 eV, and their lifetimes, which would smooth peaks and dips, are left out.", "A reflectance is a flat surface's at normal incidence, and the colour is that of its mirror reflection in daylight. They and ε are means over polarisations. The film is free-standing and has that mean ε, and the sunlight is AM1.5G. The sphere is far smaller than the wavelength, and a value for a range is a mean over photon energy. The dip is the lowest clear local minimum from 390 to 750 nm, and its place is only rough.", "The lowest plasmon is taken as the first energy at which ε₁ rises through zero with an ε₂ under 2, or under 5 if that zero is sharp. The strongest peak of energy loss can lie far higher. Over 8 eV ε₁ often grazes zero, so the plasmon can be many eV wide, and another zero could have counted. Its energy hasn't been tested against measurement."], "structure": {"cell": {"a": 6.27}, "sites": [["Y", "1a", 0, 0, 0], ["Y", "3c", 0, 0.5, 0.5], ["Sn", "1b", 0.5, 0.5, 0.5], ["Bi", "3d", 0.5, 0, 0]], "relaxed_in": "r²SCAN+rVV10", "starting_structure": "a calculated one from the Alexandria database"}, "values": {"unscreened_plasma_energy_of_free_electrons_eV": 3.15, "lowest_plasmon_eV": 14.73, "interband_onset_eV": null, "reflectance_percent": {"450 nm": 37, "550 nm": 34, "633 nm": 35, "650 nm": 35}, "permittivity_at_633_nm": {"ε1": 5.4, "ε2": 9.4}, "dip_in_reflectance": {"wavelength_nm": 560, "reflectance_percent": 34}, "interband_ε2": {"0.5 eV": 25, "0.75 eV": 25, "1 eV": 13, "1.25 eV": 11, "1.5 eV": 11, "2 eV": 9.2, "3 eV": 11, "5 eV": 7.5}, "colour_CIELAB": {"L*": 65, "a*": 2, "b*": -3, "C*": 4}, "sunlight_absorbed_by_an_opaque_piece_percent": 58, "daylight_through_a_10_nm_film_percent": 42, "absorption_of_a_small_sphere_in_water_um2_per_um3": {"400 to 700 nm": 13, "700 to 1350 nm": 9.1}, "mean_interband_ε2_from_800_to_2500_nm": 18}, "ground_state": {"method": "r²SCAN+rVV10", "program": "dft", "energy_above_hull_meV_per_atom": 58, "magnetic_order": "none"}, "notes_on_the_results": {"notes": ["The mean ε₁ first rises through zero at 0.47 eV, but with an ε₂ of 28 that is too damped to count as a plasmon. The lowest zero that is sharp, or has little loss, is the plasmon at 14.73 eV.", "Up to 8 eV, the mean ε₂ of the transitions between bands has local peaks of 36 at 0.6 eV and 13 at 3.8 eV. It is already over 1 at 0.3 eV, the lowest energy that is looked at, so no onset is given. A clear window, in which it stays under 1 just above the plasmon, is looked for only where the plasmon lies under 5 eV.", "The absorption of a small sphere of it in water has no strong, clear peak between 0.5 and 5 eV, but rises to 67 μm² per μm³ by 5 eV. The sphere's plasmon needs ε₁ near −3.5 and a small ε₂."]}, "run_times": {"this_property": ["r²SCAN+rVV10 single point with independent-particle optics (8 atoms, 256 k-points, 139 bands, k·p interpolation between the k-points): 40 s on 4 vCPUs (AMD EPYC)."]}}